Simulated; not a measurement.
{"formula": "Pd3AgAu", "space_group": "C2/m", "property": "plasma frequency and Fermi velocity", "method": {"name": "r²SCAN", "program": "The DFT code and BoltzTraP2 26.3.1", "known_error": "In our tests on 28 metals, its plasma frequencies missed the measured ones by 13% in the median and were mostly too high, most of all in the magnets Fe and FeSn, at 1.7 and 2.6 times the measured."}, "notes": ["BoltzTraP2 interpolated the bands from 2731 irreducible k-points. The sums over the Fermi surface are at 300 K, without spin–orbit coupling. The plasma frequency is Drude's, unscreened. All electrons are taken to have one mean free path λ, which isn't calculated. Correlations that make electrons heavier are left out.", "These are the figures of the magnetic order that is given, and can change much with that order."], "caution": "The crystal's structure or ground state is in some doubt; see the notes after the results.", "structure": {"cell": {"a": 14.44, "b": 3.97, "c": 5.645, "beta": 101.51}, "sites": [["Pd", "4i", 0.0008, 0, 0.2549], ["Pd", "4i", 0.2002, 0, 0.3563], ["Pd", "4i", 0.4009, 0, 0.4506], ["Ag", "4i", 0.1991, 0, 0.8471], ["Au", "4i", 0.4001, 0, 0.9464]], "relaxed_in": "r²SCAN", "starting_structure": "a calculated one from the Alexandria database"}, "values": {"plasma_frequency_eV": 4.13, "rms_fermi_velocity_1e5_m_per_s": 3.29, "resistivity_times_mean_free_path_1e-16_ohm_m2": 12.2, "lowest_plasma_frequency_eV": 3.84, "highest_plasma_frequency_eV": 4.32, "resistivity_times_mean_free_path_along_best_axis_1e-16_ohm_m2": 11.2, "resistivity_times_mean_free_path_along_worst_axis_1e-16_ohm_m2": 13.2, "spin_polarisation_of_current_percent": 16}, "ground_state": {"method": "r²SCAN", "program": "dft", "energy_above_hull_meV_per_atom": 14, "magnetic_order": "ferromagnetic", "kind_of_order_is_decided_in_this_method": false}, "notes_on_the_results": {"notes": ["The plasma frequency is 4.32 eV at 10° from the normal to the ab plane, 4.22 along b and 3.84 at 10° from a, with a root mean square of 4.13.", "The resistivity times λ is 11.2 × 10⁻¹⁶ Ω m² along b, 12.5 at 16° from the normal to the ab plane and 13.2 at 16° from a, with a harmonic mean of 12.2.", "The mean plasma frequency is 3.14 eV for the majority spin and 2.68 eV for the minority spin, which add in squares. In these sums the two spins have 0.34 and 0.62 states per eV and atom, with root-mean-square velocities of 4.22 and 2.65 × 10⁵ m/s. With one relaxation time, the current's spin polarisation is 16%, in favour of the majority spin.", "The remaining notes are on the crystal's structure and ground state.", "The magnetic order is undecided, since the lowest states are too close to rank with confidence. DFT often gives a metal weak moments that the real one lacks, so this one's may not be real.", "The moments vanish in a run with spin–orbit coupling, so the magnetic order that is given may exist only without it."]}, "run_times": {"this_property": ["r²SCAN single point with band energies, 15 runs (10 atoms, 588 k-points, spin-polarised): from 39 s (bands at 390 k-points) to 65 s (bands at 320 k-points) on 16 vCPUs (AMD EPYC), summing to 12 min.", "BoltzTraP2, band interpolation and Boltzmann transport, 4 runs (10 atoms, 22 bands): from 21 s (148 irreducible k-points) to 92 s (2,731 irreducible k-points) on 4 vCPUs (AMD EPYC), summing to 2.8 min.", "Together these used 3.4 vCPU-hours."]}}